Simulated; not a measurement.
{"formula": "K2BaCdBiSb", "space_group": "Pmc2_1", "property": "Mössbauer parameters", "of": {"nucleus": "121Sb"}, "method": {"name": "r²SCAN+rVV10", "program": "dft", "known_error": "In our tests its isomer shifts missed 16 measured ones by 0.5 mm/s on average, and its quadrupole couplings missed 83 measured ones of various elements, three of them Sb's, by 10% in the median."}, "notes": ["The parameters are for atoms at rest. Velocities are for the γ ray of 37.13 keV. The coupling is eQVzz, for the ground level's tabulated quadrupole moment Q of −543 mb (Stone, IAEA, INDC(NDS)-0833, 2021).", "The isomer shift is against InSb, from the density at the nucleus by a straight line that is fitted to the measured shifts of 16 sites. In our tests that line put InSb itself at +0.47 mm/s, and not at zero. How well it ranks similar crystals hasn't been tested.", "Spin–orbit coupling is left out, which can move the gradients at and beside Bi and Sb. In our tests it moved some heavy elements' by next to nothing, and Bi's in Bi₂Se₃ by over half.", "Where the asymmetry is near 1, the signs and Vzz's axis say little.", "The remaining notes are on the crystal's structure and ground state.", "Without spin–orbit coupling, the gap in r²SCAN+rVV10 of a compound of Pb, Bi or Po can be far wider than the real one, as it is in PbTe and Bi₂Te₃.", "With spin–orbit coupling a gap in r²SCAN+rVV10 is usually too narrow, so it needn't be nearer the real one than the gap without."], "values": {"sites": {"Sb": {"isomer_shift_mm_per_s": 0.78, "quadrupole_coupling_mm_per_s": 9.9, "Vzz_1e21_V_per_m2": -22.6, "asymmetry": 0.92, "Vzz_axis": "along a"}}}, "structure": {"cell": {"a": 5.097, "b": 9.946, "c": 8.521}, "sites": [["K", "2a", 0, 0.1651, 0], ["K", "2b", 0.5, 0.0762, 0.3187], ["Ba", "2a", 0, 0.4508, 0.3429], ["Cd", "2b", 0.5, 0.3259, 0.691], ["Bi", "2a", 0, 0.1767, 0.6014], ["Sb", "2b", 0.5, 0.3884, 0.0544]], "relaxed_in": "r²SCAN+rVV10", "starting_structure": "a calculated one from the Open Quantum Materials Database"}, "ground_state": {"method": "r²SCAN+rVV10", "program": "dft", "energy_above_hull_meV_per_atom": 0, "magnetic_order": "none"}, "notes_on_the_results": {"notes": ["By Löwdin's projections, Sb's valence shell holds 1.64 s and 4.30 p electrons, of which the p orbital along the axis of Vzz holds 1.49 electrons, and the two across it 1.40 each on average. These counts move charge from anions to cations, so they compare only between sites with like neighbours, and to about 0.03 electron. In our tests an imbalance of under 0.2 electron followed the gradient poorly. In a few test crystals an s electron was worth about −19 mm/s of shift, and a p electron +1."]}, "run_times": {"this_property": ["r²SCAN+rVV10 single point with electric field gradients (12 atoms, 90 k-points): 99 s on 4 vCPUs (Intel Xeon).", "r²SCAN+rVV10 single point (12 atoms, 90 k-points): 2.1 min on 4 vCPUs (Intel Xeon).", "Together these used 15 vCPU-minutes."]}}